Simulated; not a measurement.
{"fragment": "Cl", "formula": "Cl", "covered_by": "PF3*, 2 in the cell, or 1.7 a nm²", "face": "NiSi₂(111)", "about": "Part of a network of reactions for the thermal atomic layer deposition of NiSi2 on itself. The slab was cut from the crystal at rev-vdW-DF2's lattice (a = 5.437 Å), and is 10.9 Å thick, with its lowest 50% of atoms held and Si outermost. In rev-vdW-DF2 it had the lowest surface energy of 18 endings of 9 low-index faces that aren't polar, each in its smallest cell, at chemical potentials midway between those of the film's equilibria with its two neighbouring solids. In rev-vdW-DF2's tests of this slab with Cl, CO and an adatom, a finer k-mesh than the energies' moved an energy of adsorption by up to 0.02 eV (2.5%), a wider cell (where the site was the same) by 0.009 eV (1.1%), and more held layers by 0.01 eV (1.2%), where the percentages are of those energies' mean size.", "method": "Plane-wave PAW DFT in our DFT code. rev-vdW-DF2 made the structures and vibrations, from starts that learned potentials proposed, and r²SCAN+rVV10, optB88-vdW and RPBE are single points on those structures. optB88-vdW is close kin to rev-vdW-DF2, so their agreement shows little. RPBE has no dispersion, so it binds large fragments too weakly, to the slab and to each other. A star marks what is adsorbed. Energies are electronic, with no zero-point energy unless they say so. PET-MAD ran with D3 dispersion. The slab is Ni36Si72, with its lowest 54 atoms held, in a cell of 1.15 nm² by 27.5 Å, with a dipole correction. Its k-mesh is 2×2 shifted for structures and 3×3 shifted for energies, which are extrapolated from a Gaussian smearing of 0.2 eV. Each energy had a search for lower electronic states. rev-vdW-DF2's also tested for a magnet, and the other methods have spin only where it found one. In a bond or a structure the slab's atoms are marked (s) and the layer's (l), and z is from the slab's highest atom under the layer alone. Atoms count as bonded within 1.22 times the sum of their covalent radii plus 0.1 Å, and hollows of different stacking aren't told apart. Wavenumbers are with the slab held still, so by the reduced mass the stretch of a bond to one of its atoms is too low, by up to about half where that atom is much the lighter. The layer is held still too, so the stretch of a heavy atom's bond to one of its light atoms can be several times too low. The layer's copies are spectators, and whatever the equation names is added to them. Every structure has that same count, which stay whole on the slab but are arranged anew, and its energy is taken against the layer alone, as its own search arranged it, which needn't be the lowest way. What is added can squeeze the spectators into the rest of a small cell, which can cost more than on a wide face at this coverage. Only a metal atom that is added, bare or in a complex, may bond to spectators, and not if one of its ligands is their like. Any other bond to one counts as another species, and so as another step. Whether such a layer would form, or last at a process's temperature, isn't tested here.", "the_layer_alone_in_rev-vdW-DF2": {"copies_by_their_bonds": {"P to 1 Si": 2}}, "known_errors": ["Against 9 binding energies of H, O and small molecules on Ru, Rh and Ir, derived from measurements, the mean absolute error was 0.33 eV (29% of the mean size) in rev-vdW-DF2, 0.49 (43%) in r²SCAN+rVV10, 0.33 (29%) in optB88-vdW and 0.29 (25%) in RPBE. In rev-vdW-DF2, all of them were too strong. RPBE's error is mostly that of NH₃ and two alkanes, which it binds too weakly or not at all. In rev-vdW-DF2, 7 differences between them of over 0.2 eV (0.61 on average) were 25% off, and 100% had the right sign. So rev-vdW-DF2 missed our pass mark (0.2 eV and 25%, with differences under 50% off and 85% right in sign). Trends between faces are barely tested. No measured case had a halogen, a precursor or a large ligand, or was on Mo or a compound.", "That check is of clean faces. Among spectators only two values were checked, water's binding among O on Ru and CO's barrier to burning among O on Rh (with 0.44 of a layer, against the measured 0.5), and the mean absolute error was 0.18 eV (20% of the mean size) in rev-vdW-DF2, 0.33 (37%) in r²SCAN+rVV10, 0.18 (21%) in optB88-vdW and 0.27 (30%) in RPBE. These are too few for a pass.", "A lower arrangement may exist. A fragment that is no step's reactant has seldom had such a start.", "Of 161 random states and tops on covered faces, a search twice as long from another seed found one lower by over 0.1 eV for 29 (18%), by 1.12 eV at most, and only a higher one for 25. It found one for 1 of the 2 that had none.", "In 14 random cases with no spin in the narrower cells, VASP's r²SCAN+rVV10 gave the saddles' heights over their two ends within 0.008 eV of this program's on average (1.0% of their mean size), and 0.04 eV at worst."], "search": "The learned potential PET-MAD relaxed 65 starts, and then 32 changes to the lowest. Some were set aside, as it bonded to a spectator (2 starts). Another learned potential relaxed the lowest again. DFT relaxed 4 of the proposed structures.", "reaction": "Cl(g) → Cl*", "its_energy_eV": {"covered": {"rev-vdW-DF2": -3.66, "r²SCAN+rVV10": -3.75, "optB88-vdW": -3.67, "RPBE": -3.33, "range": "0.42 eV, 12% of their mean size (0.09 eV without RPBE)", "signs": "agree"}, "clean": {"rev-vdW-DF2": -3.57, "r²SCAN+rVV10": -3.67, "optB88-vdW": -3.57, "RPBE": -3.21}}, "rise_from_the_clean_face_eV": {"rev-vdW-DF2": -0.09, "r²SCAN+rVV10": -0.08, "optB88-vdW": -0.1, "RPBE": -0.11, "range": "0.03 eV, of values near zero (0.02 eV without RPBE)", "signs": "agree"}, "in_rev-vdW-DF2": {"bonded": "Cl to 1 Si", "bonded_on_the_clean_face": "Cl to 1 Si", "bonds_to_the_slab_Å": {"Cl1–Si(s)": [2.11]}, "bader_charge_e": -0.73, "work_function_eV": {"the_layer_alone": 4.33, "with_it": 4.52}, "to_the_nearest_spectators_Å": ["Cl1–F(l) 5.31", "Cl1–P(l) 6.65"], "structure_Å": "Cl1 0.00 0.00 2.12; Si(s) 0.01 0.00 0.01; F(l) 4.54 2.62 2.99; P(l) -5.76 -3.32 2.23"}, "doubts": ["Some of these results are doubtful; see the notes after them."], "notes_on_the_results": {"doubts": ["In rev-vdW-DF2 2 of 4 starts of Cl* didn't stay as they were. The lowest of those bonded to a spectator, or changed or pushed off one, 0.32 eV below the given state, which may be short-lived."]}, "run_times": ["a search for a fragment's layers with the learned potential PET-MAD (144 atoms): 3,262 s on 16 vCPUs (AMD EPYC).", "anneals by molecular dynamics, and relaxations with a learned potential, and not DFT (116 atoms): 118 s on one shared H100.", "relaxations with a learned potential, and not DFT, 2 runs (116 to 117 atoms): 2 s each on one shared H100.", "rev-vdW-DF2 relaxation of a slab in our DFT code, 8 runs (116 to 117 atoms): 91 to 374 s each on 16 vCPUs (AMD EPYC).", "rev-vdW-DF2 single point on a slab in our DFT code, with a search for lower electronic states, 3 runs (116 to 117 atoms): 38 to 408 s each on 16 vCPUs (AMD EPYC).", "a search for a fragment's poses with the learned potential PET-MAD (109 atoms): 105 s on 16 vCPUs (AMD EPYC).", "a search for a fragment's poses among spectators with the learned potential PET-MAD (117 atoms): 321 s on 16 vCPUs (Intel Xeon).", "r²SCAN+rVV10 single point on a slab in our DFT code, with a search for lower electronic states, 2 runs (116 to 117 atoms): 206 to 237 s each on 16 vCPUs (AMD EPYC).", "optB88-vdW single point on a slab in our DFT code, with a search for lower electronic states, 2 runs (116 to 117 atoms): 79 to 80 s each on 16 vCPUs (AMD EPYC).", "RPBE single point on a slab in our DFT code, with a search for lower electronic states, 2 runs (116 to 117 atoms): 62 to 111 s each on 16 vCPUs (AMD EPYC, Intel Xeon).", "rev-vdW-DF2 force constants of an adsorbate by finite differences in our DFT code (117 atoms): 255 s on 16 vCPUs (AMD EPYC)."]}